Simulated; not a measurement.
{"formula": "YP5O14", "space_group": "P1", "property": "relaxed structure and formation energy", "method": {"name": "r²SCAN", "program": "dft", "known_error": "On oxides and halides in our tests, it missed measured formation enthalpies by 0.07 eV per atom and volumes by 1% on average. Its competing phases and elements may have used any of our builds. Put on one zero, their energies agreed within 0.13 meV per atom in nine of ten, but about one magnetic run in fifty ended in another state."}, "notes": ["The hull is built from a list of measured and predicted phases of these elements, in the same method. Most of those were relaxed by a learned potential and then loosely by DFT, which in a few left the potential's cell as it was.", "In our tests the cohesive energies of 22 transition metals missed by 0.4 eV per atom on average, and a compound carries its elements' errors in proportion.", "A label such as Y1 counts that element's sites, in the structure's order.", "The formation energy is relative to hcp Y (ferromagnetic in r²SCAN, unlike the real metal; the moments lower that metal by about 40 meV per Y atom), black P (measured enthalpies usually start from red P or else from white P, which lies higher) and O₂ molecules.", "The gap in r²SCAN is typically 20 to 30% too narrow, by our tests."], "caution": "Some of these results are doubtful; see the notes after them.", "structure": {"cell": {"a": 7.094, "b": 8.67, "c": 9.047, "alpha": 82.43, "beta": 77.19, "gamma": 70.15}, "sites": [["Y", "1a", 0.0077, -0.0067, 0.0041], ["Y", "1a", 0.472, 0.5022, 0.4726], ["P", "1a", 0.2764, 0.392, 0.1678], ["P", "1a", 0.3221, 0.9456, 0.4457], ["P", "1a", 0.369, 0.1179, 0.6888], ["P", "1a", 0.3769, 0.591, 0.8748], ["P", "1a", 0.4525, 0.0289, 0.1324], ["P", "1a", 0.8053, 0.9414, 0.6859], ["P", "1a", 0.8058, 0.4564, 0.9152], ["P", "1a", 0.8655, 0.6125, 0.1636], ["P", "1a", 0.8993, 0.1211, 0.4], ["P", "1a", 0.8991, 0.5952, 0.6044], ["O", "1a", 0.0427, 0.4649, 0.2312], ["O", "1a", 0.107, 0.5672, 0.5159], ["O", "1a", 0.1195, 0.0938, 0.4407], ["O", "1a", 0.2051, 0.1287, 0.8238], ["O", "1a", 0.2346, 0.7583, 0.8982], ["O", "1a", 0.2917, 0.2128, 0.1483], ["O", "1a", 0.3023, 0.7826, 0.4481], ["O", "1a", 0.3326, 0.9347, 0.0943], ["O", "1a", 0.312, 0.4599, 0.9998], ["O", "1a", 0.3822, 0.2591, 0.5821], ["O", "1a", 0.3909, 0.9653, 0.5913], ["O", "1a", 0.4087, 0.4117, 0.2623], ["O", "1a", 0.4159, 0.5174, 0.7282], ["O", "1a", 0.481, 0.9865, 0.3097], ["O", "1a", 0.5781, 0.0328, 0.7524], ["O", "1a", 0.5854, 0.5842, 0.9207], ["O", "1a", 0.6515, 0.0335, 0.0439], ["O", "1a", 0.6674, 0.5996, 0.2469], ["O", "1a", 0.7239, 0.6089, 0.5352], ["O", "1a", 0.7683, 0.2835, 0.4539], ["O", "1a", 0.8322, 0.7552, 0.7069], ["O", "1a", 0.8338, 0.9765, 0.5086], ["O", "1a", 0.8166, 0.2908, 0.981], ["O", "1a", 0.9247, 0.7625, 0.1457], ["O", "1a", 0.906, 0.5526, 0.9916], ["O", "1a", 0.9222, 0.0799, 0.2431], ["O", "1a", 0.9145, 0.457, 0.7452], ["O", "1a", 0.9401, 0.9889, 0.7594]], "relaxed_in": "r²SCAN", "before_relaxation": {"source": "a guess, made by putting other elements into another crystal's structure, and relaxing or resizing it with learned potentials", "space_group": "P1", "cell": {"a": 7.125, "b": 8.78, "c": 9.101, "alpha": 82.18, "beta": 77.09, "gamma": 69.73}, "sites": [["Y", "1a", 0, 0, 0], ["Y", "1a", 0.4804, 0.5009, 0.475], ["P", "1a", 0.2734, 0.4076, 0.1714], ["P", "1a", 0.3256, 0.9428, 0.4376], ["P", "1a", 0.3654, 0.1168, 0.6814], ["P", "1a", 0.3811, 0.5931, 0.8797], ["P", "1a", 0.4368, 0.0536, 0.1283], ["P", "1a", 0.7963, 0.9377, 0.687], ["P", "1a", 0.8161, 0.4557, 0.916], ["P", "1a", 0.8569, 0.6244, 0.159], ["P", "1a", 0.8967, 0.1139, 0.3975], ["P", "1a", 0.9056, 0.5929, 0.605], ["O", "1a", 0.0436, 0.4964, 0.2323], ["O", "1a", 0.1137, 0.5743, 0.5214], ["O", "1a", 0.1174, 0.0842, 0.438], ["O", "1a", 0.1932, 0.1229, 0.8075], ["O", "1a", 0.2418, 0.7584, 0.9127], ["O", "1a", 0.2707, 0.2318, 0.1671], ["O", "1a", 0.3156, 0.7787, 0.4447], ["O", "1a", 0.3179, 0.9664, 0.0814], ["O", "1a", 0.3192, 0.4581, 0.9993], ["O", "1a", 0.3829, 0.2615, 0.5833], ["O", "1a", 0.3996, 0.9679, 0.5778], ["O", "1a", 0.4089, 0.4262, 0.2625], ["O", "1a", 0.4159, 0.5293, 0.7301], ["O", "1a", 0.4764, 0.9879, 0.2996], ["O", "1a", 0.5693, 0.0296, 0.7522], ["O", "1a", 0.5937, 0.5785, 0.9235], ["O", "1a", 0.6299, 0.0709, 0.0402], ["O", "1a", 0.6674, 0.5998, 0.2458], ["O", "1a", 0.7407, 0.5935, 0.5314], ["O", "1a", 0.7705, 0.2775, 0.4464], ["O", "1a", 0.8175, 0.7543, 0.7047], ["O", "1a", 0.8279, 0.9753, 0.511], ["O", "1a", 0.8354, 0.2907, 0.9821], ["O", "1a", 0.8914, 0.7833, 0.1316], ["O", "1a", 0.9114, 0.5534, 0.992], ["O", "1a", 0.9169, 0.0674, 0.2445], ["O", "1a", 0.9248, 0.4577, 0.7472], ["O", "1a", 0.9313, 0.978, 0.764]]}}, "values": {"formation_energy_eV_per_atom": -2.527, "energy_above_hull_meV_per_atom": 13, "cohesive_energy_eV_per_atom": 5.57, "band_gap_eV": 6.24, "gap_is_direct": false, "least_direct_gap_eV": 6.26, "density_g_per_cm3": 3.05, "volume_Å3_per_atom": 12.73, "magnetic_order": "none", "dimensions_of_bonding": 3, "is_polar": true, "nearest_neighbours_Å": {"P–O": 1.46, "Y–O": 2.27}, "neighbours": {"Y1 and Y2": "8 O at 2.27 to 2.48 Å", "P1, P2, P3, P4, P5, P6, P7, P8, P9 and P10": "4 O at 1.46 to 1.65 Å", "O1, O3, O6, O9, O11, O14, O15, O16, O21, O22, O25 and O27": "2 P at 1.55 to 1.65 Å (126 to 150° apart)", "O2, O4, O5, O7, O8, O10, O12, O13, O17, O18, O19, O20, O23, O24, O26 and O28": "1 P at 1.46 to 1.48 Å and 1 Y at 2.27 to 2.48 Å"}, "lowest_mixture_of_other_formulas": [{"formula": "YP3O9", "space_group": "P2_1/m", "share_of_atoms": 0.65, "formation_energy_eV_per_atom": -2.734, "structure_is_from": "the Materials Project"}, {"formula": "P2O5", "space_group": "Pnma", "share_of_atoms": 0.35, "formation_energy_eV_per_atom": -2.118, "structure_is_from": "the Materials Project"}], "energy_above_that_mixture_meV_per_atom": -8}, "measured": ["Measured on YP5O14 (Pnma): volume 12.38 Å³/atom (296 K, diffraction)."], "notes_on_the_results": {"notes": ["DFT reaches this structure both by itself and after a learned potential has taken the relaxation's first steps. No distortion of lower symmetry was looked for, except any that an order of spins or orbitals brings, so the crystal may be unstable against one.", "Through its 8 O, each Y shares corners with 8 P. Through its 4 O, each P shares corners with 1 to 2 Y and 2 to 3 P (P–O–P 126 to 150°).", "The crystal lies 13 meV per atom above another structure of this formula, one from the Materials Project in space group C2/c. That structure has a formation energy of −2.540 eV per atom and 12.9 Å³ per atom, and is listed with 80 atoms in its primitive cell. On its own mesh of k-points, that structure's gap is 6.3 eV in r²SCAN. The Materials Project or the COD lists a sample in that space group.", "The relaxed crystal is itself among the listed phases, one built by analogy with a form of CeP₅O₁₄.", "No moments survive from a start with parallel spins.", "The band gap is indirect, from the zone-boundary point k = (0, 0.5, 0) to Γ. The least direct gap lies at Γ. Here k is in the reciprocal axes of the conventional cell."]}, "run_times": {"relaxation_and_ground_state": ["The learned potential PET-MAD, first guess at the structure, which DFT may not use (40 atoms): 32 s on 4 vCPUs (AMD EPYC).", "r²SCAN single point, 3 runs (40 atoms): from 36 s (24 k-points, spin-polarised) to 60 s (80 k-points) on 16 vCPUs (Intel Xeon), summing to 2.2 min.", "r²SCAN relaxation, 3 runs (40 atoms): from 9 s (12 k-points, 6 steps) to 53 s (24 k-points, 7 steps) on 16 vCPUs, summing to 98 s.", "r²SCAN single point with band energies, 2 runs (40 atoms, 24 k-points): 30 s (bands at 92 k-points) and 40 s (bands at 29 k-points) on 16 vCPUs.", "Together these used 83 vCPU-minutes."]}}